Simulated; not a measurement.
{"formula": "BaIn2Se4", "space_group": "Fddd", "property": "point defect", "of": {"defect": "interstitial H"}, "method": {"name": "r²SCAN+rVV10 supercell at one k-point, searched from several starting structures in PBEsol, corrected for its size, and set against HSE06's band edges", "program": "VASP 6.6.1, with our DFT code for the band edges and the permittivity, and pydefect 0.10.1 for the correction", "known_error": "Hydrogen's levels were 0.07 eV from measured ones on average in eight semiconductors; formation energies were 0.5 eV off for Schottky and Frenkel pairs, nearly all in halides, and a like calculation of neutral oxygen vacancies was 0.8 eV off."}, "notes": ["Charges from +1 to −1 were calculated, in a supercell of 56 atoms whose images lie 13.2 Å apart. There, at one mean-value k-point, away from Γ, VASP relaxed eleven defect structures with PBEsol, and then, with r²SCAN+rVV10, the best at each charge that the defect held. A relaxation stops, often at its first step in the second functional, once it is predicted to gain under 4 meV more in the first or 8 meV in the second, and that gain is counted. One that runs out of steps may have up to 50 meV left. The size correction (after Kumagai and Oba) uses a static permittivity of 8.0 to 10.6 by axis.", "H₂ is taken as no richer than at 1000 K and 1 bar, and all else is at 0 K.", "Only its likeliest places were calculated, so a lower one may have been missed. Only the nearest neighbours are listed, so longer bonds may be left out. HSE06 often makes so wide a gap too narrow, by a few tenths of an eV or, in the widest, by over 2 eV, so levels may lie further from one edge or both than is given, and one just inside the true gap may be missed. The edges' error also passes into the formation energies of charged states, and of those with a shallow or localised carrier.", "The remaining notes are on the crystal's structure and ground state.", "The gap in r²SCAN+rVV10 is typically 20 to 30% too narrow, by our tests."], "structure": {"origin_choice": 2, "cell": {"a": 13.639, "b": 22.529, "c": 22.768}, "sites": [["Ba", "8a", 0.125, 0.125, 0.125], ["Ba", "8b", 0.125, 0.125, 0.625], ["Ba", "16g", 0.125, 0.125, 0.3726], ["In", "32h", 0.0868, 0.3043, 0.2498], ["In", "32h", 0.1245, 0.2613, 0.7507], ["Se", "32h", 0.001, 0.25, 0.3372], ["Se", "32h", 0.0014, 0.2504, 0.6633], ["Se", "32h", 0.0043, 0.0927, 0.2488], ["Se", "32h", 0.0166, 0.0853, 0.7512]], "relaxed_in": "r²SCAN+rVV10", "starting_structure": "a calculated one from the Materials Project"}, "values": {"host_band_gap_eV": 2.67, "stable_charges": [1, -1], "transition_levels": [{"charges": "+1/-1", "above_valence_band_eV": 1.66, "below_conduction_band_eV": 1.01}], "formation_energy_with_fermi_level_at_valence_band_top_eV": {"+1": 0.23, "-1": 3.56}, "formation_energy_with_fermi_level_in_mid_gap_eV": 1.57, "growth_for_these_energies": {"favours_the_defect": "most", "chemical_potentials_from_elements_at_0_K_eV": {"H": -0.71}, "in_equilibrium_with": ["H₂ gas at 1000 K and 1 bar"]}}, "ground_state": {"method": "r²SCAN+rVV10", "program": "our DFT code", "energy_above_hull_meV_per_atom": 0, "magnetic_order": "none"}, "notes_on_the_results": {"notes": ["Aligned by the mean electrostatic potential, HSE06's valence-band top lies 0.27 eV below r²SCAN+rVV10's, and its conduction-band bottom 0.19 eV above r²SCAN+rVV10's, whose gap is 2.21 eV with the supercell's settings. Unless it is said below, a deep level stays put while those edges move, so its depth changes by that edge's shift.", "The level (+1/−1) takes more than one electron at once (negative U), and there the charge 0 lies 0.43 eV higher with its electron self-trapped (and its self-interaction taken out).", "At a charge of +1, it has 1 Se at 1.50 Å, and one In atom has moved 1.0 Å away from it. At a charge of −1, it has 1 In at 1.81 Å, and one In atom has moved 0.9 Å towards it.", "The following capture's numbers are only for information, and aren't settled, since one of its two states is never stable. At a charge of 0 the defect can capture a hole from the valence-band top, which frees 2.10 eV. The atoms then move, by 3.1 amu^½ Å in mass-weighted distance, and give 0.36 eV to phonons, so the emission peaks at 1.74 eV. Of that relaxation, 0.12 eV is the correction for the cell's size, mostly for the ions' polarisation beyond it. The motion and its forces are only those within the cell. By the forces that set off that motion, the phonons' mean energy is 21 meV, and so the Huang–Rhys factor is 17. That makes the band 0.20 eV wide at half its height in the cold, and 0.33 eV at 300 K. The two states' parabolas cross 2.1 eV up, which is the classical barrier to capture without light. Any error in HSE06's gap passes into these energies. This capture is at the level (+1/0), 2.10 eV above the valence-band top and 0.57 eV below the conduction-band bottom. That isn't among the levels above, since the state at a charge of 0 misses being stable by 0.43 eV where it comes nearest. In that state the electron traps itself. 26% of its orbital is on one In, with 12% on another In and 31% in all on three Se, up to 5.5 Å away. The first In's 4 bonds to Se, of 2.53 to 2.85 Å, change by between −0.01 and +0.11 Å.", "With the Fermi level at the valence-band top, the formation energy is 2.33 eV at a charge of 0. By these runs that charge is never stable."]}, "run_times": {"this_property": ["Our DFT code, r²SCAN single point, 2 runs (56 atoms): 13 s (9 k-points) and 30 s (3×3×3 k-mesh) on 16 vCPUs (AMD EPYC).", "Our DFT code, r²SCAN single point with band energies, 3 runs (56 atoms): from 22 s (9 k-points, bands at 4 k-points) to 35 s (3×3×3 k-mesh, bands at 4 k-points) on 16 vCPUs (AMD EPYC), summing to 90 s.", "Our DFT code, HSE06 single point (56 atoms, 3 k-points): 6.6 min on 32 vCPUs (AMD EPYC).", "Our DFT code, r²SCAN DFPT Γ-point phonons, permittivity and Born charges with their ground state (56 atoms, 2×2×2 k-mesh, further k-points of its own for the field's response): 9.4 min on 16 vCPUs (AMD EPYC).", "pydefect, finite-size charge corrections, 19 runs: 2 to 3 s each on 4 vCPUs (AMD EPYC), summing to 41 s.", "Its runs, timed or not, include those on the perfect crystal, and any on an element, but not those behind its hull of competing phases."]}}